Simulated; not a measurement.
{"formula": "MgTaZn2", "space_group": "P4/mmm", "property": "electric field gradients and quadrupole couplings", "method": {"name": "r²SCAN", "program": "dft", "known_error": "In our tests on 74 crystals, 83 quadrupole couplings of various elements lay typically 10% from the measured ones, and within 25% four times in five, though small ones can be far off."}, "notes": ["The gradients are for atoms at rest. Vzz is the tensor's principal value of largest size. A coupling is the size of eQVzz/h, for the isotope's tabulated quadrupole moment Q (Stone, IAEA, INDC(NDS)-0833, 2021).", "Spin–orbit coupling is left out, which can move the gradients at and beside Ta. In our tests it moved some heavy elements' by next to nothing, and Bi's in Bi₂Se₃ by over half."], "caution": "Some of these results are doubtful; see the notes after them.", "structure": {"cell": {"a": 2.93, "c": 7.511}, "sites": [["Mg", "1a", 0, 0, 0], ["Ta", "1b", 0, 0, 0.5], ["Zn", "2h", 0.5, 0.5, 0.2504]], "relaxed_in": "r²SCAN", "starting_structure": "a calculated one from the Alexandria database"}, "values": {"sites": {"Mg": {"Vzz_1e21_V_per_m2": 0.53, "asymmetry": 0.0, "isotope": "25Mg", "quadrupole_coupling_size_MHz": 2.57, "highest_NQR_line_MHz": 0.772}, "Ta": {"Vzz_1e21_V_per_m2": 18.6, "asymmetry": 0.0, "isotope": "181Ta", "quadrupole_coupling_size_MHz": 1429, "highest_NQR_line_MHz": 306}, "Zn": {"Vzz_1e21_V_per_m2": -0.38, "asymmetry": 0.0, "Vzz_axis": "along c", "isotope": "67Zn", "quadrupole_coupling_size_MHz": 1.12, "highest_NQR_line_MHz": 0.336}}}, "ground_state": {"method": "r²SCAN", "program": "dft", "energy_above_hull_meV_per_atom": 95, "magnetic_order": "none"}, "notes_on_the_results": {"notes": ["At Mg and Ta, a coarser mesh of k-points may change the gradient by up to a quarter, or by 0.04 × 10²¹ V/m² where it is small."]}, "run_times": {"this_property": ["r²SCAN single point with electric field gradients (4 atoms, 15,680 k-points): 9 s on 16 vCPUs (AMD EPYC).", "r²SCAN single point with electric field gradients (4 atoms, 6,174 k-points): 37 s on 4 vCPUs (Intel Xeon).", "Together these used 4.9 vCPU-minutes."]}}